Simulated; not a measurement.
{"formula": "HoTmO2(OH)2", "space_group": "Pm", "property": "effective masses", "method": {"name": "r²SCAN without spin–orbit coupling or phonons, as the bare bands' conductivity masses, averaged over each edge's carriers at 300 K", "program": "Our DFT code and BoltzTraP2 26.3.1", "known_error": "We have no test with 4f electrons in the core, and in our tests against HSE06 with spin–orbit coupling, r²SCAN's mean masses were 8% off for the electrons of 12 semiconductors and 13% off for the holes of nine, which were mostly too light."}, "notes": ["A carrier's mass is the harmonic mean over directions.", "The distance to the next band is the least at one k-point, among the states within 0.1 eV of the edge.", "Real 4f levels, which are left out, can lie within the gap, and then take the place of a band edge.", "Coordinates of k are in the reciprocal axes of the conventional cell.", "The remaining notes are on the crystal's structure and ground state.", "Ho and Tm are calculated as trivalent, with their 4f electrons held in the core, so those moments and levels are left out. Their PAW files are pslibrary's, regenerated with an added f projector that was set by agreement with VASP.", "Tm's empty 4f level may really lie below the conduction band, and narrow the gap.", "The gap in r²SCAN is usually too narrow, unless a real 4f level lies inside it."], "values": {"electron_mass_mₑ": 0.46, "electron_masses_by_direction_mₑ": {"along b": 0.39, "normal to the bc plane": 0.48, "along c": 0.54}, "electron_density_of_states_mass_mₑ": 0.46, "effective_density_of_conduction_states_at_300_K_per_cm3": 7.8e+18, "conduction_bottom_at": "Γ", "distance_to_the_next_conduction_band_eV": 0.57, "hole_mass_mₑ": 1.5, "hole_masses_by_direction_mₑ": {"along a": 0.85, "along b": 1.4, "normal to the ab plane": 18}, "hole_density_of_states_mass_mₑ": 2.4, "effective_density_of_valence_states_at_300_K_per_cm3": 9.3e+19, "valence_top_at": "zone-boundary point k = (0, 0, 0.5)", "distance_to_the_next_valence_band_eV": 0.38}, "structure": {"cell": {"a": 4.257, "b": 3.578, "c": 5.878, "beta": 109.16}, "sites": [["Ho", "1a", 0, 0, 0], ["Tm", "1b", 0.3343, 0.5, 0.6223], ["O", "1a", 0.4187, 0, 0.3759], ["O", "1a", 0.4321, 0, 0.8599], ["O", "1b", 0.8986, 0.5, 0.7559], ["O", "1b", 0.9195, 0.5, 0.2518], ["H", "1a", 0.653, 0, 0.3986], ["H", "1b", 0.6882, 0.5, 0.2384]], "relaxed_in": "r²SCAN", "starting_structure": "a calculated one from the Open Quantum Materials Database"}, "ground_state": {"method": "r²SCAN", "program": "our DFT code", "energy_above_hull_meV_per_atom": 1, "magnetic_order_without_4f_moments": "none"}, "run_times": {"this_property": ["Our DFT code, r²SCAN single point with band energies, 5 runs (8 atoms, 96 k-points): from 16 s (bands at 176 k-points) to 21 s (bands at 320 k-points) on 4 vCPUs (Intel Xeon), summing to 92 s.", "BoltzTraP2, band interpolation and Boltzmann transport (8 atoms, 3 bands, 694 irreducible k-points): 11 s on 4 vCPUs (AMD EPYC).", "Together these used 6.9 vCPU-minutes."]}}